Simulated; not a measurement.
{"material": "amorphous SiO₂/largely crystalline HfO₂ with an oxide layer of 50% Nb and 50% Tb", "family": "dipole layers between amorphous silica and largely crystalline hafnia", "design": {"dopant": "Nb", "codopant": "Tb", "share": 50}, "added_cations_1e14_per_cm2": {"Nb": 3.63, "Tb": 3.63}, "method": "Learned potentials made this structure. NEP89 quenched the two films, and PET-MAD relaxed them, and then, with every mass set to 25 u, melted the middle of the stack at 5000 K, held it at 3200 K for 4.5 ps, cooled it to 1400 K in 9 ps and then to 100 K, and relaxed it. r²SCAN in our DFT code at 500 eV (PAW, Γ point, dipole correction) then relaxed it for up to 12 steps, towards 0.12 eV/Å. Atoms tagged 0 stayed where the potentials put them, and those tagged 2 moved as one body. The undoped stacks' and crystalline oxides' values were calculated beforehand in our DFT code, with the same PAW files. A threshold shift is the vacuum step of a blank, which is the same stack with a layer of HfO₂, less this stack's. The learned potential is poor for open 4f shells, so it melted Y in place of Tb, and only the DFT relaxation tells the two apart. There Tb is trivalent, with its 4f electrons held in the core, so their levels are left out of the gap.", "check_against_measurements": "This method missed its check: for six elements, differences between mean shifts were 0.32 V off, where 0.25 was allowed and predicting no change gives 0.44. That supports a large change's direction, and not its size. The other quantities are unchecked. No measured shift was compared for Nb. No measured shift was compared for Tb.", "limits": "There is no silicon channel, gate metal or fixed charge, and the layer was put at the interface by hand. The potentials have no explicit long-range electrostatics. PET-MAD's energies favour large dipoles more than r²SCAN's do, so it probably exaggerates differences between layers. The slab's free faces can set its gap. The melt's height is fixed by an assumed volume for each oxide, which the added thickness mostly repeats.", "note": "This is one small glass. Its step scatters from glass to glass by 0.6 to 1.2 V, depending on the layer, so only the mean of many is a prediction. A state's shares are as our DFT code divides it among the atoms, and another division would give other shares.", "caution": "Some of these results are doubtful; see the notes after them.", "zero_of_the_shifts": "The blank only adds HfO₂ to HfO₂, which should shift nothing, yet its vacuum step lies 0.26 ± 0.05 V from that of the stack with no layer, for an unknown cause. So the zero of these shifts is unsure by about that much, and those from the blank were mostly more negative than the measured ones. This layer's mean shift is negative from the blank and positive from the stack with no layer, so the calculation doesn't show which way it moves a threshold.", "threshold_shift_of_all_cells_V": {"mean": -0.138, "standard_error": 0.072, "cells": 128, "mean_from_the_stack_with_no_layer": 0.127}, "r2SCAN": {"vacuum_step_hafnia_less_silica_eV": -0.155, "slab_gap_eV": 2.462, "highest_filled_state_shares": {"O": 0.95, "Si": 0.0, "Hf": 0.05, "Tb": 0.0, "Nb": 0.0}, "lowest_empty_state_shares": {"O": 0.31, "Si": 0.03, "Hf": 0.0, "Tb": 0.01, "Nb": 0.65}, "threshold_shift_V": -1.484, "largest_force_left_eV_per_angstrom": 0.101, "dopants": {"Nb": {"effective_coordination_number": 4.32, "oxygen_bond_angstrom": 1.903, "share_of_its_oxygens_on_Si": 0.31, "share_of_its_oxygens_on_Hf": 0.31}, "Tb": {"effective_coordination_number": 4.96, "oxygen_bond_angstrom": 2.256, "share_of_its_oxygens_on_Si": 0.39, "share_of_its_oxygens_on_Hf": 0.39}}, "Si_O_Si_bridges": 40, "oxygens_on_one_Si": 16, "O_O_bonds": 0}, "HSE06_on_that_structure": {"vacuum_step_hafnia_less_silica_eV": -0.22, "slab_gap_eV": 3.605}, "structure_from_the_learned_potentials": {"cell_angstrom": [10.5, 10.5, 29.0], "elements": "O O Si O Si O Si O O O O Si O Si O O Si O O O O O O Si O O O O Si O O O Si Si Si O O Si O O Si O Si O O Si Si O O Si O Si Si O Si Si O O O O O O O O O O O Si O O Si Si O O Hf Hf O O O Hf Hf O O O O Hf Hf O Hf O Hf Hf O O O O O O O Hf Hf O O O O O O O O O Hf Hf O O O Hf Hf O O Hf O Hf O O O O Hf O Hf Hf O Hf Hf O O O O O Hf O Hf O O O O Tb O O Tb O O Nb O O O O Nb Tb Nb Nb O O O O O O O Tb", "tags": "000011001110110101010000001100001000010110110011101011110100011001001010111221221112122122212111212211112111122112121222212221112221122212121221111111111111111111111111", "positions_angstrom": [[2.664, 7.051, 7.258], [5.564, 3.476, 7.729], [6.219, 0.589, 6.759], [2.446, 10.055, 8.669], [2.686, 9.392, 14.293], [5.837, 1.315, 10.262], [6.163, 3.412, 6.229], [1.375, 8.033, 5.225], [5.361, 2.899, 12.57], [6.634, 6.751, 9.878], [1.267, 2.63, 12.645], [8.824, 4.387, 7.047], [1.534, 8.97, 15.381], [1.391, 8.264, 16.952], [7.292, 1.156, 7.871], [0.357, 6.69, 12.041], [5.41, 6.345, 5.735], [4.049, 7.114, 9.605], [6.736, 7.254, 5.426], [0.277, 10.439, 9.738], [0.376, 8.959, 7.477], [8.032, 5.595, 7.727], [9.531, 3.603, 8.287], [0.558, 3.048, 8.309], [3.46, 4.846, 8.308], [6.916, 9.828, 6.025], [10.494, 8.59, 17.738], [1.484, 6.712, 16.319], [0.179, 8.973, 5.878], [4.008, 6.889, 5.041], [3.392, 2.081, 8.33], [5.607, 4.732, 5.412], [4.751, 7.623, 12.947], [7.649, 8.38, 6.217], [3.836, 6.4, 8.185], [9.908, 4.815, 5.906], [5.872, 1.86, 5.762], [9.498, 10.284, 10.707], [5.21, 6.528, 7.334], [1.023, 8.01, 9.844], [10.462, 1.493, 16.422], [7.77, 8.082, 7.827], [5.267, 7.118, 10.674], [9.209, 6.789, 9.794], [9.162, 8.438, 5.579], [3.307, 0.58, 7.707], [7.891, 6.799, 8.82], [8.071, 10.478, 10.05], [4.864, 6.227, 12.039], [0.934, 4.253, 5.801], [8.498, 2.348, 13.446], [4.21, 3.451, 8.593], [7.309, 1.358, 9.536], [3.473, 1.462, 11.325], [1.063, 9.292, 8.867], [4.906, 2.316, 11.155], [0.987, 2.714, 5.179], [4.547, 3.55, 10.17], [1.383, 4.032, 7.33], [1.86, 5.415, 5.168], [4.829, 0.07, 7.455], [0.84, 2.803, 9.926], [8.105, 2.569, 10.206], [2.594, 0.757, 6.252], [7.766, 3.491, 6.247], [6.997, 3.384, 15.733], [0.278, 0.039, 5.372], [2.464, 6.873, 5.638], [5.23, 8.496, 11.591], [0.528, 1.597, 7.561], [10.296, 7.485, 10.808], [1.073, 1.298, 6.031], [7.868, 7.528, 19.287], [6.47, 5.352, 19.26], [8.482, 5.665, 19.914], [2.436, 8.734, 23.538], [0.966, 8.737, 22.144], [9.746, 4.612, 13.284], [8.937, 8.745, 21.937], [2.438, 1.732, 23.537], [9.515, 8.804, 19.496], [10.234, 0.027, 20.316], [8.045, 10.282, 19.146], [1.291, 10.486, 23.959], [2.488, 10.357, 20.042], [2.437, 5.23, 23.535], [10.354, 3.484, 22.422], [10.013, 3.43, 20.279], [7.691, 5.236, 23.522], [3.735, 6.983, 23.908], [5.1, 6.985, 22.432], [3.141, 2.304, 16.838], [3.734, 10.484, 23.913], [6.89, 10.288, 13.977], [5.345, 9.089, 18.316], [2.402, 5.324, 18.859], [8.937, 1.735, 21.94], [6.938, 8.299, 16.313], [0.969, 5.233, 22.139], [5.098, 10.484, 22.435], [4.206, 5.21, 19.634], [1.546, 1.241, 16.286], [9.615, 0.382, 15.652], [2.149, 2.557, 18.794], [3.683, 8.738, 21.952], [5.787, 7.754, 14.181], [10.095, 6.923, 20.246], [8.811, 4.682, 18.272], [4.304, 2.419, 15.252], [6.212, 8.736, 22.139], [5.101, 3.484, 22.432], [3.193, 5.546, 16.677], [7.242, 2.31, 18.881], [6.215, 1.733, 22.145], [6.791, 5.878, 16.686], [10.356, 6.985, 22.421], [3.728, 8.904, 19.639], [8.988, 6.988, 23.89], [6.544, 10.483, 23.957], [7.69, 8.736, 23.524], [8.94, 5.237, 21.937], [6.241, 7.294, 18.09], [1.29, 3.485, 23.959], [8.986, 10.488, 23.9], [3.687, 1.732, 21.951], [5.053, 0.071, 20.315], [5.344, 3.794, 14.373], [4.67, 4.036, 17.624], [7.692, 1.734, 23.528], [10.352, 10.488, 22.425], [3.735, 3.48, 23.908], [6.208, 0.461, 18.629], [9.11, 1.63, 19.726], [6.215, 5.236, 22.138], [6.545, 3.488, 23.953], [1.293, 6.982, 23.953], [4.732, 7.112, 20.306], [8.985, 3.486, 23.893], [3.397, 1.594, 19.927], [3.686, 5.231, 21.952], [6.743, 3.973, 17.714], [0.968, 1.736, 22.143], [6.546, 6.987, 23.952], [4.646, 3.378, 20.35], [10.005, 2.978, 15.78], [9.626, 3.159, 11.552], [7.04, 5.218, 13.99], [3.245, 8.063, 13.467], [0.645, 4.059, 18.382], [2.014, 3.962, 16.546], [4.372, 1.31, 18.149], [7.532, 6.701, 15.067], [6.399, 0.464, 16.596], [10.068, 1.812, 17.984], [8.894, 7.915, 14.245], [2.593, 8.548, 17.972], [5.92, 9.713, 15.374], [9.017, 10.197, 13.823], [8.707, 3.722, 14.635], [1.69, 1.22, 11.756], [4.427, 6.57, 17.868], [9.982, 0.816, 11.89], [9.528, 8.839, 11.445], [4.015, 9.957, 15.038], [9.1, 5.686, 15.514], [1.97, 10.379, 13.152], [4.141, 5.26, 14.945], [0.147, 6.501, 14.182]]}, "structure_after_r2SCAN": {"cell_angstrom": [10.5, 10.5, 29.0], "elements": "O O Si O Si O Si O O O O Si O Si O O Si O O O O O O Si O O O O Si O O O Si Si Si O O Si O O Si O Si O O Si Si O O Si O Si Si O Si Si O O O O O O O O O O O Si O O Si Si O O Hf Hf O O O Hf Hf O O O O Hf Hf O Hf O Hf Hf O O O O O O O Hf Hf O O O O O O O O O Hf Hf O O O Hf Hf O O Hf O Hf O O O O Hf O Hf Hf O Hf Hf O O O O O Hf O Hf O O O O Tb O O Tb O O Nb O O O O Nb Tb Nb Nb O O O O O O O Tb", "tags": "000011001110110101010000001100001000010110110011101011110100011001001010111221221112122122212111212211112111122112121222212221112221122212121221111111111111111111111111", "positions_angstrom": [[2.664, 7.051, 7.258], [5.564, 3.476, 7.729], [6.219, 0.589, 6.759], [2.446, 10.055, 8.669], [2.515, 9.35, 14.048], [5.758, 1.224, 10.173], [6.163, 3.412, 6.229], [1.375, 8.033, 5.225], [5.418, 2.81, 12.455], [6.623, 6.721, 9.857], [1.2, 2.642, 12.597], [8.824, 4.387, 7.047], [1.302, 8.949, 15.081], [1.158, 8.257, 16.649], [7.292, 1.156, 7.871], [0.367, 6.614, 11.916], [5.41, 6.345, 5.735], [4.035, 7.154, 9.568], [6.736, 7.254, 5.426], [0.242, 10.444, 9.654], [0.376, 8.959, 7.477], [8.032, 5.595, 7.727], [9.531, 3.603, 8.287], [0.558, 3.048, 8.309], [3.46, 4.846, 8.308], [6.916, 9.828, 6.025], [10.25, 8.564, 17.402], [1.267, 6.699, 16.047], [0.179, 8.973, 5.878], [4.008, 6.889, 5.041], [3.392, 2.081, 8.33], [5.607, 4.732, 5.412], [4.573, 7.515, 12.861], [7.649, 8.38, 6.217], [3.836, 6.4, 8.185], [9.908, 4.815, 5.906], [5.872, 1.86, 5.762], [9.478, 10.284, 10.63], [5.21, 6.528, 7.334], [1.046, 8.006, 9.806], [10.267, 1.472, 16.147], [7.77, 8.082, 7.827], [5.246, 7.088, 10.64], [9.212, 6.794, 9.738], [9.162, 8.438, 5.579], [3.307, 0.58, 7.707], [7.878, 6.797, 8.81], [8.026, 10.447, 10.025], [4.768, 6.143, 11.93], [0.934, 4.253, 5.801], [8.359, 2.356, 13.243], [4.21, 3.451, 8.593], [7.249, 1.318, 9.519], [3.413, 1.481, 11.246], [1.071, 9.292, 8.854], [4.873, 2.251, 11.08], [0.987, 2.714, 5.179], [4.574, 3.541, 10.149], [1.383, 4.032, 7.33], [1.86, 5.415, 5.168], [4.829, 0.07, 7.455], [0.854, 2.765, 9.902], [7.988, 2.574, 10.136], [2.594, 0.757, 6.252], [7.766, 3.491, 6.247], [6.788, 3.368, 15.476], [0.278, 0.039, 5.372], [2.464, 6.873, 5.638], [5.174, 8.431, 11.577], [0.528, 1.597, 7.561], [10.311, 7.471, 10.742], [1.073, 1.298, 6.031], [7.644, 7.496, 18.972], [6.234, 5.332, 18.954], [8.273, 5.624, 19.558], [2.207, 8.735, 23.153], [0.737, 8.738, 21.759], [9.562, 4.638, 13.114], [8.707, 8.746, 21.552], [2.209, 1.733, 23.152], [9.266, 8.789, 19.165], [9.999, 0.013, 19.949], [7.808, 10.264, 18.81], [1.061, 10.486, 23.573], [2.267, 10.382, 19.652], [2.208, 5.231, 23.15], [10.125, 3.484, 22.037], [9.753, 3.462, 19.9], [7.462, 5.236, 23.137], [3.506, 6.983, 23.522], [4.871, 6.985, 22.047], [2.922, 2.303, 16.468], [3.505, 10.484, 23.528], [6.706, 10.162, 13.706], [5.095, 9.104, 17.898], [2.164, 5.32, 18.484], [8.708, 1.735, 21.555], [6.857, 8.316, 16.096], [0.74, 5.233, 21.754], [4.869, 10.485, 22.049], [3.95, 5.216, 19.278], [1.339, 1.213, 15.925], [9.372, 0.368, 15.436], [1.933, 2.588, 18.408], [3.454, 8.739, 21.567], [5.572, 7.663, 14.113], [9.88, 6.894, 19.863], [8.524, 4.618, 17.906], [4.085, 2.435, 14.894], [5.983, 8.736, 21.753], [4.872, 3.484, 22.046], [2.999, 5.538, 16.331], [7.016, 2.283, 18.559], [5.985, 1.733, 21.76], [6.555, 5.869, 16.417], [10.126, 6.985, 22.035], [3.5, 8.926, 19.286], [8.758, 6.988, 23.505], [6.315, 10.483, 23.571], [7.46, 8.736, 23.138], [8.711, 5.237, 21.552], [6.006, 7.3, 17.81], [1.061, 3.485, 23.573], [8.756, 10.488, 23.515], [3.457, 1.732, 21.566], [4.824, 0.059, 19.936], [5.177, 3.831, 14.146], [4.416, 4.054, 17.247], [7.463, 1.734, 23.142], [10.123, 10.488, 22.04], [3.505, 3.48, 23.522], [5.99, 0.452, 18.272], [8.87, 1.62, 19.387], [5.985, 5.236, 21.752], [6.316, 3.488, 23.568], [1.064, 6.982, 23.568], [4.543, 7.133, 19.914], [8.756, 3.487, 23.508], [3.169, 1.618, 19.54], [3.457, 5.231, 21.566], [6.499, 3.952, 17.446], [0.739, 1.736, 21.758], [6.317, 6.987, 23.566], [4.43, 3.383, 19.958], [9.817, 2.989, 15.584], [9.546, 3.202, 11.444], [6.926, 5.214, 13.761], [3.053, 7.982, 13.272], [0.384, 4.062, 17.944], [1.812, 3.966, 16.131], [4.171, 1.338, 17.78], [7.389, 6.69, 14.874], [6.231, 0.505, 16.258], [9.91, 1.773, 17.708], [8.755, 7.865, 14.019], [2.372, 8.552, 17.63], [5.752, 9.664, 15.14], [8.852, 10.109, 13.612], [8.503, 3.722, 14.434], [1.607, 1.285, 11.625], [4.208, 6.57, 17.518], [9.917, 0.851, 11.776], [9.557, 8.836, 11.367], [3.836, 9.911, 14.801], [8.929, 5.664, 15.367], [1.851, 10.338, 12.901], [3.933, 5.31, 14.584], [0.02, 6.462, 14.051]]}, "notes_on_the_results": {"known_limit": "Where our DFT code holds a lanthanide's 4f shell in the core, it uses pslibrary's PAW files with an added f projector. That projector was set by agreement with VASP, so a repeat in VASP isn't wholly independent. "}, "run_times": ["melt and quench of 2 cells with the learned potential PET-MAD, 64 runs (168 atoms): 2,110 to 5,756 s each on 4 vCPUs (AMD EPYC, Intel Xeon).", "r²SCAN relaxation in our DFT code, 128 runs (168 atoms): 141 to 1,227 s each on 16 vCPUs (AMD EPYC, Intel Xeon).", "HSE06 single point in our DFT code, 4 runs (168 atoms): 643 to 1,823 s each on 16 vCPUs (AMD EPYC, Intel Xeon)."]}